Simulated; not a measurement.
{"formula": "CsRbCdI4", "space_group": "P2_1/m", "property": "electric field gradients and quadrupole couplings", "method": {"name": "r²SCAN+rVV10", "program": "dft", "known_error": "In our tests on 74 crystals, 83 quadrupole couplings of various elements lay typically 10% from the measured ones, and within 25% four times in five, though small ones can be far off."}, "notes": ["The gradients are for atoms at rest. Vzz is the tensor's principal value of largest size. A coupling is the size of eQVzz/h, for the isotope's tabulated quadrupole moment Q (Stone, IAEA, INDC(NDS)-0833, 2021). A site's number counts its element's sites in the structure's order.", "Spin–orbit coupling is left out, which can move the gradients at and beside I. In our tests it moved some heavy elements' by next to nothing, and Bi's in Bi₂Se₃ by over half.", "The remaining notes are on the crystal's structure and ground state.", "The gap of a halide in r²SCAN+rVV10 is typically 25 to 35% too narrow, by our tests.", "With spin–orbit coupling a gap in r²SCAN+rVV10 is usually too narrow, so it needn't be nearer the real one than the gap without."], "values": {"sites": {"Cs": {"Vzz_1e21_V_per_m2": -2.66, "asymmetry": 0.76, "isotope": "133Cs", "quadrupole_coupling_size_MHz": 0.22, "highest_NQR_line_MHz": 0.044}, "Rb": {"Vzz_1e21_V_per_m2": -2.2, "asymmetry": 0.32, "isotope": "87Rb", "quadrupole_coupling_size_MHz": 7.09, "highest_NQR_line_MHz": 3.6}, "Cd": {"Vzz_1e21_V_per_m2": -1.28, "asymmetry": 0.61}, "I1": {"Vzz_1e21_V_per_m2": 32.9, "asymmetry": 0.04, "Vzz_axis": "towards a neighbouring Cd", "isotope": "127I", "quadrupole_coupling_size_MHz": 548, "highest_NQR_line_MHz": 164}, "I2": {"Vzz_1e21_V_per_m2": 34.9, "asymmetry": 0.11, "Vzz_axis": "towards a neighbouring Cd", "isotope": "127I", "quadrupole_coupling_size_MHz": 581, "highest_NQR_line_MHz": 174}, "I3": {"Vzz_1e21_V_per_m2": 28.7, "asymmetry": 0.14, "Vzz_axis": "towards a neighbouring Cd", "isotope": "127I", "quadrupole_coupling_size_MHz": 477, "highest_NQR_line_MHz": 143}}}, "structure": {"cell": {"a": 7.745, "b": 8.262, "c": 10.759, "beta": 110.38}, "sites": [["Cs", "2e", 0.2276, 0.25, 0.4236], ["Rb", "2e", 0.2947, 0.25, 0.9561], ["Cd", "2e", 0.7039, 0.25, 0.7962], ["I", "2e", 0.8961, 0.25, 0.0688], ["I", "2e", 0.9124, 0.25, 0.6328], ["I", "4f", 0.463, 0.5135, 0.7378]], "relaxed_in": "r²SCAN+rVV10", "starting_structure": "a calculated one, made by putting other elements into a structure from the Materials Project or the Crystallography Open Database and relaxing it with the learned potential PET-OMat"}, "ground_state": {"method": "r²SCAN+rVV10", "program": "dft", "energy_above_hull_meV_per_atom": 5, "magnetic_order": "none"}, "notes_on_the_results": {"notes": ["By Löwdin's projections, I1's p orbital along the axis of Vzz holds 1.73 electrons, and the two across it 1.93 each on average; I2's p orbital along the axis of Vzz holds 1.72 electrons, and the two across it 1.91 each on average; I3's p orbital along the axis of Vzz holds 1.76 electrons, and the two across it 1.89 each on average. These counts move charge from anions to cations, so they compare only between sites with like neighbours, and to about 0.03 electron. In our tests an imbalance of under 0.2 electron followed the gradient poorly."]}, "run_times": {"this_property": ["r²SCAN+rVV10 single point with electric field gradients (14 atoms, 72 k-points): 19 s on 16 vCPUs (Intel Xeon).", "r²SCAN+rVV10 single point (14 atoms, 72 k-points): 37 s on 16 vCPUs (Intel Xeon).", "Together these used 15 vCPU-minutes."]}}